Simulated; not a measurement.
{"film": "amorphous In–Ga–Zn oxide (In:Ga:Zn = 1:4:1)", "defect": "one added H", "series": "Added H atoms in amorphous In–Ga–Zn oxide (In:Ga:Zn = 1:4:1), from site to site", "method": "Plane-wave PAW DFT in our DFT code, at the one k-point (¼, ¼, ¼) and at the film's own fixed lattice. r²SCAN found the structures, with the middle of a smooth cutoff at 330 eV in the searches and then at 540 eV. HSE06, DD-PBE0 and HISS are single points at those structures, at 510 eV. DD-PBE0 has 1/ε∞ = 0.294 of exact exchange, by the film's calculated ε∞, and HISS is a double range-separated hybrid. An even number of electrons was relaxed without spin, and then tested for a lower magnetic state in r²SCAN, but in the hybrids only at saddles with a narrow gap. \"HSE06, relaxed\" is no single point, but has each structure converged again in HSE06. At each charge DFT relaxed starting structures about the site, and for a full shell that stayed there a learned potential proposed more. The lowest form at the site was taken, which needn't be the lowest in the cell. Where hops were searched, it then settled, step by step, into any lower minimum that it reaches with its electrons kept, either over less than 0.2 eV or, if that minimum is no hop away, by a way no higher than its lowest hop. Values are for the settled form unless they say otherwise. H was searched throughout one sphere, of radius 3.5 Å about an O, so its forms lie at different places. At +1 it's a hydroxyl. At −1 it was searched as H⁻ on metal, and separately as a hydroxyl beside two electrons that metals trap within 4.2 Å of the H, and a level takes the lower of those in each method unless it says otherwise. That second search mostly began by drawing two metals together as the O between them made way. It had no learned potential, hops or settling, so how fast its form arises is unknown, and charge 0 wasn't started from it. A formation energy has the Fermi level at the conduction edge, counts O from ½O₂ and H from ½H₂ at rest, and has Kumagai and Oba's correction for a charge's images. A level (q/q′) is the Fermi level at which those charges tie. Levels are counted from the same method's conduction edge in the perfect cell, with its atoms at rest, so a negative one is in the gap and a positive one in the band. That edge is at Γ, from a 2×2×2 mesh. Electrons that spread over more than a quarter of the atoms are the band's, and give no value. Atoms' shares and charges, lengths and harmonic wavenumbers are r²SCAN's. A free energy adds the ideal gas and three modes for each atom that comes or goes, and no other change in the film's vibrations or edges. To see whether the glass itself had relaxed, each full shell's form was undone, with any missing O put back in the best of up to 25 holes. A form one hop away wasn't, and may include such a gain. It's the end of one of the lowest few hops, and others may end lower. In, Ga and Zn count as bonded to O within 2.65, 2.35 and 2.5 Å, and to H within 2.45, 2.2 and 2.25. A bond to O is broken or made if it passes that by 0.15 Å on both sides. Coordinates are in Å from the O, the vacant site, the H or the middle of two H.", "film's_making": "The film is modelled by 8 cubic, periodic and stoichiometric cells of 174 atoms, with no surface and no hydrogen of their own. A learned potential cooled each from a melt, at 10 K/ps from 1,900 to 700 K, at no pressure. r²SCAN relaxed the cells to zero pressure, though a cube keeps a shear stress of about 1 GPa, and aged them: it put a vacancy (neutral, and +2) or a proton at each O, or a hydride beside each metal atom, relaxed, undid that and relaxed again, and kept any form that was over 0.04 eV lower with no O–O or metal–metal bond. A wider search can still find lower ones. A sputtered or ALD film isn't made so, and its structure may differ.", "known_errors": "At 34 sites r²SCAN's search was repeated with twice the effort and another seed. Of their 60 forms, 49 kept their energy within 0.05 eV. Seven came out lower, by up to 0.4 eV (about 30% of r²SCAN's gap), and four higher, by up to 0.75. Forms in five compositions were relaxed again in cells eight times as large, in r²SCAN at the lower cutoff and with no new search. Some bare vacancies then gave their electrons to the band, and fell by 0.4 to 1.5 eV (30% of r²SCAN's gap or more), so the small cell can hold forms that a film wouldn't. They were all three neutral ones whose filled level lay within 0.3 eV of the conduction edge, three of 13 from there to 0.7, and seven of nine at +1 within 0.6, but none of 13 deeper forms. With electrons kept at the defect, 39 levels moved by 0.05 eV (root mean square; 4% of that gap), and 81 formation energies by 0.06, but 20 others, in which more than five atoms move over 0.5 Å, by 0.18 (15%). At the same structures, 16 r²SCAN levels differed in VASP by 0.04 eV, and 40 formation energies by 0.07 (root mean squares; 3 and 5% of the gap). From each method's conduction edge, 29 levels lay on average 0.57 eV higher in r²SCAN than in the RPA with G₀W₀'s edge, and 0.40 higher in HSE06 (19 and 14% of G₀W₀'s gap). DD-PBE0's and HISS's differed from the RPA's by 2 and 5% of it (root mean squares), though their gaps are 17% wider. Those tests were made before the hydroxyl was searched at −1. With about twice the starts its energy stayed within 0.05 eV at 17 of 24 sites, fell at six, by up to 0.3 eV (about 25% of r²SCAN's gap), and rose at one, by 0.4. A site then also starts from the whole cell's other minima, which lowered about one in eight, by a median of 0.3 eV and up to 1.2. Others may be missed by as much. In cells eight times as large, 20 forms with two electrons trapped beside one H were relaxed again too. Five of the nine whose filled level lay over r²SCAN's conduction edge or within 0.3 eV of it gave them to the band, but none of 11 deeper ones. With their electrons kept, their levels moved by 0.05 eV (root mean square; 3% of r²SCAN's gap). With the hydroxyl, 13 r²SCAN levels differed in VASP by 0.02 eV (2% of the gap), and 11 lay on average 0.57 eV over the RPA's, HSE06's 0.36 over, DD-PBE0's 0.04 under and HISS's 0.06 over (19, 12, 1 and 2% of G₀W₀'s gap). The correction for images puts its whole charge at the H, which by a model of two point charges lowers its level by about 0.02 eV.", "lab_check": "We found no measured thermodynamic level or formation energy of this defect in an amorphous film, so those and their trends with composition are unchecked. r²SCAN and HSE06 make H a shallow donor in crystalline ZnO, In₂O₃ and β-Ga₂O₃, as H or muonium is observed to be, while DD-PBE0 and HISS put its (+1/−1) level 0.3 eV under β-Ga₂O₃'s conduction edge. In dense amorphous InGaZnO₄ each method makes the lowest H⁺ stabler than the lowest H⁻ up to the conduction edge, in all eight cells, and in HSE06 no neutral atom was stable at any of 58 sites, as measured carriers and muons imply. A hydroxyl beside two trapped electrons, which was searched after that check, is stabler than the cell's lowest H⁺ at the edge in one of them in DD-PBE0 and HISS, and in none in r²SCAN or HSE06. With no bar set, H⁻'s filled level there (at the 50 or so sites where it stood out from the valence band) was on average 27% shallower in HSE06 than a measured state that grows with H but may be OH's, and 3 to 6% deeper in HISS and DD-PBE0. Five of hydrogen's harmonic wavenumbers in crystalline ZnO and In₂O₃ were 5.3% from measured ones in r²SCAN (root mean square, with the stretches' anharmonicity taken out), which just misses our bar of 5%. HSE06's gap of amorphous InGaZnO₄ is 21% under measured ones, and DD-PBE0's and HISS's are 8 to 9% over.", "cell": {"atoms": "In12 Ga48 Zn12 O102", "side_Å": 12.86, "film's_density_g/cm³": 5.53}, "site": "cell 5, site 85, an O that was chosen at random, apart from its cell's others", "cell's_gap_eV": {"r²SCAN": 1.69, "HSE06": 2.87, "DD-PBE0": 4.02, "HISS": 3.81, "HSE06, relaxed": 2.9}, "calculated_static_permittivity_in_the_correction": 11.9, "charges": [{"charge": "+1", "starting_structures": "53, of which 16 went to another place or bonding", "hydrogen_is": "a hydroxyl", "hydrogen": [{"nearest_O_Å": 0.967, "next_O_Å": 2.57, "between_those_O_Å": 2.91, "nearest_O's_metals": "Ga at 1.93 Å (5 O), In at 2.30 Å (6 O)", "Bader_charge_e": 0.57}], "from_the_chosen_site_Å": 1.09, "film's_change": {"furthest_move": "O by 0.56 Å", "move_over_0.5_Å": "1 O", "bonds_broken": "1 Ga–O"}, "atoms_within_3.5_Å_xyz": "H 0.00 0.00 0.00; O 0.15 -0.70 0.65; Ga 2.05 -1.06 0.73; O -2.48 -0.39 -0.56; O 1.40 0.67 -2.17; O 1.19 2.00 1.36; In -1.80 -1.85 1.03; Ga -2.45 1.43 -0.25; O -1.30 2.03 -1.55; Ga -0.35 1.84 2.30; O 2.08 -2.02 -1.03; O -2.05 1.85 1.47; In 0.91 -1.39 -2.67; O 3.15 0.47 0.11; Ga 2.63 1.62 -1.23; O -1.00 -2.16 -2.43", "H's_wavenumbers_cm⁻¹": [3735, 966, 504], "formation_energy_eV": {"r²SCAN": -0.88, "HSE06": -0.74, "DD-PBE0": -0.32, "HISS": -0.54, "HSE06, relaxed": -0.71}, "of_which_the_images'_correction_in_r²SCAN_eV": 0.12}, {"charge": "0", "searched_without": "any start from the hydroxyl beside trapped electrons, which with one electron may be a form too, and the lowest", "starting_structures": "2, of which 2 gave electrons to the conduction band", "no_form": "r²SCAN found none here, and the hybrids weren't tried."}, {"charge": "−1", "searched_as": "H⁻ on metal", "starting_structures": "45, of which 16 gave electrons to the conduction band and 3 went to another place or bonding", "hydrogen_is": "H on metal", "hydrogen": [{"nearest_O_Å": 2.456, "its_metals": "Ga at 1.80 Å (4 O), In at 1.92 Å (4 O)", "Bader_charge_e": -0.46}], "from_the_chosen_site_Å": 3.14, "film's_change": {"furthest_move": "O by 0.72 Å", "move_over_0.5_Å": "2 O", "bonds_broken": "1 In–O", "bonds_made": "1 In–O"}, "atoms_within_3.5_Å_xyz": "H 0.00 0.00 0.00; Ga -1.59 -0.81 -0.23; In 1.29 -1.28 -0.62; O -0.55 -2.27 -0.74; O -1.98 -0.15 1.53; O -1.82 0.47 -1.76; O -0.77 2.49 0.47; O 2.03 1.76 -0.01; Ga -1.20 2.12 -1.30; O 1.47 -0.15 -2.35; Ga -1.78 1.66 1.74; O 2.47 -1.55 1.08; O 0.62 0.00 3.07; Zn 2.06 1.57 -1.90; O 0.38 2.66 -2.01", "H's_wavenumbers_cm⁻¹": [1318, 1170, 724], "highest_filled_Kohn–Sham_level_with_over_8%_on_H,_where_near_or_over_the_valence_edge_eV": {"r²SCAN": -1.41, "HSE06": -2.33, "DD-PBE0": -3.42, "HISS": -3.15, "HSE06, relaxed": -2.35}, "formation_energy_eV": {"r²SCAN": 1.22, "HSE06": 1.02, "DD-PBE0": 0.54, "HISS": 0.72, "HSE06, relaxed": 0.99}, "of_which_the_images'_correction_in_r²SCAN_eV": 0.12, "to_add_for_a_free_energy_eV": {"for its H, against 0.05 bar of H₂": {"100 °C": 0.32}}}, {"charge": "−1", "searched_as": "a hydroxyl beside two trapped electrons", "starting_structures": "100, of which 34 gave electrons to the conduction band, 7 went to another place or bonding and 10 trapped their charge elsewhere in the film", "hydrogen_is": "a hydroxyl", "hydrogen": [{"nearest_O_Å": 0.968, "next_O_Å": 2.43, "between_those_O_Å": 3.31, "nearest_O's_metals": "Ga at 1.94 Å (5 O), In at 2.36 Å (6 O)", "Bader_charge_e": 0.57}], "trapped_electrons": {"of_the_highest_filled_level": "In with 3 O has 36% (and gains 0.97 e), Ga with 4 O has 7% (and gains 0.16 e)", "closest_of_those_metals": "In–Ga at 2.99 Å, against 3.69 in the perfect film"}, "from_the_chosen_site_Å": 1.21, "film's_change": {"furthest_move": "O by 1.39 Å", "move_over_0.5_Å": "2 O and 1 In", "bonds_broken": "2 In–O and 1 Ga–O", "bonds_made": "1 Ga–O and 1 Zn–O"}, "atoms_within_3.5_Å_xyz": "H 0.00 0.00 0.00; O 0.15 -0.60 0.75; Ga 2.06 -0.96 0.84; O -1.43 0.80 -1.80; O 1.57 0.65 -2.08; Ga -2.27 1.43 -0.23; In -1.84 -1.79 1.18; O -2.80 -0.44 -0.14; O 1.28 2.13 1.59; In 0.87 -1.33 -2.51; O 2.08 -1.95 -0.89; Ga -0.32 1.91 2.42; O -1.97 1.84 1.55; O -1.04 -2.07 -2.20; O 3.13 0.60 0.25; Ga -2.43 -0.85 -2.02; Ga 2.58 1.78 -1.10", "H's_wavenumbers_cm⁻¹": [3699, 972, 530], "trapped_electrons'_Kohn–Sham_level_eV": {"r²SCAN": -0.45, "HSE06": -1.04, "DD-PBE0": -2.02, "HISS": -1.53, "HSE06, relaxed": -1.07}, "formation_energy_eV": {"r²SCAN": 0.42, "HSE06": 0.11, "DD-PBE0": -0.38, "HISS": -0.16, "HSE06, relaxed": 0.07}, "of_which_the_images'_correction_in_r²SCAN_eV": 0.11, "relaxed_at_+1,_in_r²SCAN_at_the_lower_cutoff": {"over_the_form_given_at_+1_eV": 0.0, "film's_furthest_atom_from_its_first_place_Å": 0.56}}], "level_(+1/−1)_from_the_conduction_edge_eV": {"r²SCAN": 0.65, "HSE06": 0.42, "DD-PBE0": -0.03, "HISS": 0.19, "HSE06, relaxed": 0.39}, "that_level_with_each_form_at_−1_eV": {"searched as H⁻ on metal": {"r²SCAN": 1.05, "HSE06": 0.88, "DD-PBE0": 0.43, "HISS": 0.63, "HSE06, relaxed": 0.85}, "searched as a hydroxyl beside two trapped electrons": {"r²SCAN": 0.65, "HSE06": 0.42, "DD-PBE0": -0.03, "HISS": 0.19, "HSE06, relaxed": 0.39}}, "stable_charge_at_the_conduction_edge,_before_any_hop": {"r²SCAN": "+1", "HSE06": "+1", "DD-PBE0": "−1", "HISS": "+1", "HSE06, relaxed": "+1"}, "those_methods_agree_on_it": false, "note_on_the_runs": "A run of rough relaxations has up to four, with the time of all and the steps of the longest.", "run_times": ["rough r²SCAN relaxations of a search, in our DFT code, 59 runs (174 to 175 atoms): 72 to 3,059 s each on 4 vCPUs (AMD EPYC, Intel Xeon).", "relaxations with a learned potential, and not DFT, 2 runs (175 atoms): 6 to 7 s each on one shared H100.", "r²SCAN relaxation and single point, in our DFT code, 4 runs (174 to 175 atoms): 193 to 475 s each on 8 vCPUs (AMD EPYC, Intel Xeon).", "single points in HSE06, DD-PBE0, HISS, with the search for lower states, in our DFT code, 4 runs (174 to 175 atoms): 41 to 51 s each on one H100.", "HSE06 relaxation and single point, in our DFT code, 4 runs (174 to 175 atoms): 23 to 38 s each on one H100.", "r²SCAN force constants by finite differences, in our DFT code, 3 runs (175 atoms): 203 to 272 s each on 8 vCPUs (AMD EPYC).", "the molecule H₂ in each method, in our DFT code (2 atoms): 68 s on one H200.", "single points in r²SCAN, HSE06, DD-PBE0, HISS, with the search for lower states, in our DFT code (174 atoms): 129 s on one H100.", "single points in HSE06, with the search for lower states, in our DFT code (174 atoms): 39 s on one H100."]}